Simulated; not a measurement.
{"formula": "CsBaAsSe4", "space_group": "P2_1/m", "property": "band gap", "method": {"name": "HSE06, without phonons or spin–orbit coupling, but for the values that name the coupling", "program": "dft", "known_error": "In our tests on 150 semiconductors to which it gave 1 to 4 eV, HSE06 missed the measured gap by 0.3 eV on average, and was up to about 1 eV too narrow in ionic ones."}, "notes": ["Coordinates of k are in the reciprocal axes of the conventional cell."], "structure": {"cell": {"a": 6.868, "b": 7.229, "c": 10.091, "beta": 109.93}, "sites": [["Cs", "2e", 0.1868, 0.25, 0.4128], ["Ba", "2e", 0.2828, 0.25, 0.9646], ["As", "2e", 0.6728, 0.25, 0.791], ["Se", "2e", 0.841, 0.25, 0.0364], ["Se", "2e", 0.8972, 0.25, 0.6668], ["Se", "4f", 0.4627, 0.5093, 0.7439]], "relaxed_in": "r²SCAN+rVV10", "starting_structure": "a calculated one from the Alexandria database"}, "values": {"band_gap_eV": 1.79, "gap_type": "direct", "valence_top_at": "zone-boundary point k = (0.5, 0, 0)", "conduction_bottom_at": "zone-boundary point k = (0.5, 0, 0)", "least_direct_gap_eV": 1.79, "band_gap_with_spin_orbit_eV": 1.79}, "ground_state": {"method": "r²SCAN+rVV10", "program": "dft", "energy_above_hull_meV_per_atom": 0, "band_gap_eV": 1.16, "magnetic_order": "none"}, "notes_on_the_results": {"notes": ["Spin–orbit coupling doesn't change the gap in r²SCAN on this structure, and so is taken not to change HSE06's."]}, "run_times": {"this_property": ["HSE06 single point with band energies (14 atoms, 36 k-points, bands at 4 k-points): 83 s on 32 vCPUs (Intel Xeon).", "r²SCAN single point (14 atoms, 24 k-points): 25 s on 4 vCPUs (Intel Xeon).", "r²SCAN single point (14 atoms, 90 k-points): 16 s on 16 vCPUs (Intel Xeon).", "r²SCAN single point with band energies (14 atoms, 24 k-points, bands at 76 k-points): 17 s on 16 vCPUs (Intel Xeon).", "r²SCAN single point with band energies (14 atoms, 24 k-points, bands at 21 k-points): 45 s on 4 vCPUs (Intel Xeon).", "r²SCAN+SOC single point with band energies (14 atoms, 24 k-points, with a search for the band edges over many further k-points): 31 s on 16 vCPUs (Intel Xeon).", "Together these used 66 vCPU-minutes.", "Of these, the runs added for a study of the band edges with spin–orbit coupling (methods run: r²SCAN, r²SCAN+SOC) used 22 vCPU-minutes.", "A calculation may also rest on runs that weren't added for it."]}}